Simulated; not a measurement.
{"formula": "Ti3CoBe8", "space_group": "R3m", "property": "orbital make-up of the electronic states", "method": {"name": "r²SCAN, with Löwdin's projections of the states", "program": "our DFT code", "known_error": "In our tests on 61 crystals, our DFT code and VASP agreed within 0.05 eV on a centre and 1 point on a share nine times in ten, but another choice of orbitals often changes a share by 10 to 60% of itself, and typically moves a centre by 0.1 eV, or by 0.3 for an early metal's d and 0.7 for a metal's p."}, "notes": ["Our DFT code projects the states on free atoms' orbitals, made orthogonal by Löwdin's method, and our own script averages over energy, so counts and shares are approximate.", "A shell's centre is the mean energy of the middle 80% of its filled states, over all its element's atoms, and its marks are the means around their 10% and 90% points. Its count includes its share of the bonds, so a formally empty shell has one too.", "Energies are from the Fermi level, and states are counted down to −12 eV, or −17 for Ti 3d. A shell may have gaps between its marks, so its centre is a mean and needn't be a level. Weight in a distant band can pull a mark far out, and the centre too.", "Densities of states are of both spins, and are converged to about 5%, except beside narrow peaks and in dips. Those at the Fermi level are averaged over about 0.1 eV, so beside a steep edge they take in its tail.", "The remaining notes are on the crystal's structure and ground state.", "r²SCAN can give a metal moments that are too large, or that the real one lacks, and can choose the wrong order."], "caution": "Some of these results are doubtful; see the notes after them.", "structure": {"cell": {"a": 4.414, "c": 21.817}, "sites": [["Ti", "3a", 0, 0, 0], ["Ti", "3a", 0, 0, 0.1271], ["Ti", "3a", 0, 0, 0.5052], ["Co", "3a", 0, 0, 0.6271], ["Be", "3a", 0, 0, 0.3139], ["Be", "3a", 0, 0, 0.8157], ["Be", "9b", 0.1662, 0.8338, 0.8999], ["Be", "9b", 0.1672, 0.8328, 0.3958]], "relaxed_in": "r²SCAN", "starting_structure": "a calculated one from the Open Quantum Materials Database"}, "values": {"filled_shells": {"Ti 3d": {"electrons_per_atom": 2.8, "centre_eV": -1.62, "lower_mark_eV": -4.2, "upper_mark_eV": -0.4}, "Co 3d": {"electrons_per_atom": 7.7, "centre_eV": -2.17, "lower_mark_eV": -3.5, "upper_mark_eV": -1.1}}, "states_at_the_fermi_level_per_eV_per_atom": 0.063, "mean_states_per_eV_per_atom_in_ranges_from_the_fermi_level": {"−1.5 to 0 eV": 0.54, "−0.3 to 0 eV": 0.28, "0 to 0.3 eV": 0.2, "0 to 1.5 eV": 0.5}, "shares_at_the_fermi_level_percent": {"Ti 3d": 50, "Co 3d": 10, "the rest": 41}, "states_at_the_fermi_level_per_eV_per_atom_of_its_element": {"Ti 3d": 0.12, "Co 3d": 0.072}}, "ground_state": {"method": "r²SCAN", "program": "our DFT code", "energy_above_hull_meV_per_atom": 0, "magnetic_order": "ferromagnetic"}, "notes_on_the_results": {"notes": ["Within 1.5 eV of the Fermi level the density of states, per eV and atom and averaged over about 0.1 eV, is highest (0.82) at +1.35 eV. Within 1.5 eV of the Fermi level it is lowest (0.061) at +0.05 eV.", "The rest of the states lies in shells that aren't named, such as most elements' outer s, or in no orbital, as between the atoms. At the Fermi level it is so large that the named shells are a poor description. Most metals' empty p shells aren't projected on, so their neighbours' counts and shares take in part of that weight."]}, "run_times": {"this_property": ["Our DFT code, r²SCAN single point with density of states (12 atoms, 10×10×10 k-mesh, 17×17×17 k-mesh for the density of states, spin-polarised): 2.0 min on 16 vCPUs (Intel Xeon)."]}}